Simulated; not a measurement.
{"formula": "Tl2Ra3O5Cl2", "space_group": "I4/mmm", "property": "electric field gradients and quadrupole couplings", "method": {"name": "r²SCAN", "program": "dft", "known_error": "In our tests on 74 crystals, 83 quadrupole couplings of various elements lay typically 10% from the measured ones, and within 25% four times in five, though small ones can be far off."}, "notes": ["The gradients are for atoms at rest. Vzz is the tensor's principal value of largest size. A coupling is the size of eQVzz/h, for the isotope's tabulated quadrupole moment Q (Stone, IAEA, INDC(NDS)-0833, 2021). A site's number counts its element's sites in the structure's order.", "Spin–orbit coupling is left out, which can move the gradients at and beside Tl. In our tests it moved some heavy elements' by next to nothing, and Bi's in Bi₂Se₃ by over half.", "The remaining notes are on the crystal's structure and ground state.", "Nearly all the compounds of Ra from which the hull is built are copies of like elements' compounds, so a missing competing phase is likelier than usual."], "values": {"sites": {"Tl": {"Vzz_1e21_V_per_m2": 12.7, "asymmetry": 0.0}, "Ra1": {"Vzz_1e21_V_per_m2": 6.7, "asymmetry": 0.0}, "Ra2": {"Vzz_1e21_V_per_m2": -4.87, "asymmetry": 0.0}, "O1": {"Vzz_1e21_V_per_m2": 10.8, "asymmetry": 0.0, "isotope": "17O", "quadrupole_coupling_size_MHz": 6.65, "highest_NQR_line_MHz": 2.0}, "O2": {"Vzz_1e21_V_per_m2": 13.1, "asymmetry": 0.14, "isotope": "17O", "quadrupole_coupling_size_MHz": 8.11, "highest_NQR_line_MHz": 2.42}, "Cl": {"Vzz_1e21_V_per_m2": 1.43, "asymmetry": 0.0, "Vzz_axis": "along c (along its bonds to Ra and Tl)", "isotope": "35Cl", "quadrupole_coupling_size_MHz": 2.82, "highest_NQR_line_MHz": 1.41}}}, "structure": {"cell": {"a": 4.416, "c": 25.982}, "sites": [["Tl", "4e", 0, 0, 0.4166], ["Ra", "2a", 0, 0, 0], ["Ra", "4e", 0, 0, 0.1619], ["O", "2b", 0, 0, 0.5], ["O", "8g", 0, 0.5, 0.0942], ["Cl", "4e", 0, 0, 0.2938]], "relaxed_in": "r²SCAN", "starting_structure": "a calculated one, made by putting other elements into a structure from the Materials Project or the Crystallography Open Database, with its cell estimated from like compounds, by learned potentials and a fit to DFT's volumes"}, "ground_state": {"method": "r²SCAN", "program": "dft", "energy_above_hull_meV_per_atom": 0, "magnetic_order": "none"}, "notes_on_the_results": {"notes": ["By Löwdin's projections, Cl's p orbital along the axis of Vzz holds 1.80 electrons, and the two across it 1.82 each on average. These counts move charge from anions to cations, so they compare only between sites with like neighbours, and to about 0.03 electron. In our tests an imbalance of under 0.2 electron followed the gradient poorly.", "At Tl, Ra1, Ra2, O1 and O2, a coarser mesh of k-points may change the gradient by up to a quarter, or by 0.04 × 10²¹ V/m² where it is small.", "We haven't compared a gradient at Tl, Ra1 and Ra2 with measurement, so the known error doesn't cover it."]}, "run_times": {"this_property": ["r²SCAN single point with electric field gradients (12 atoms, 800 k-points): 12 s on 16 vCPUs (Intel Xeon).", "r²SCAN single point with electric field gradients (12 atoms, 400 k-points): 18 s on 4 vCPUs (AMD EPYC).", "r²SCAN single point (12 atoms, 400 k-points): 22 s on 4 vCPUs (AMD EPYC).", "Together these used 5.9 vCPU-minutes."]}}